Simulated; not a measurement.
{"formula": "FeAl", "space_group": "Imma", "property": "altermagnetism and spin splitting", "method": {"name": "r²SCAN", "program": "dft", "known_error": "Its classing of a given order agreed with a second analysis for all 137 antiferromagnets in our tests, so it is as sure as the calculated order and structure."}, "notes": ["The remaining notes are on the crystal's structure and ground state.", "r²SCAN puts the magnetic metals Cr, Fe and Co too low in energy beside many of their compounds, so one that has been made can seem unstable, most of all where that element is among its competing phases.", "A non-collinear magnetic order, of which none was calculated, may be lower.", "r²SCAN can give a metal moments that are too large, or that the real one lacks, and can choose the wrong order."], "caution": "The crystal's structure or ground state is in some doubt; see the notes after the results.", "structure": {"cell": {"a": 3.106, "b": 4.005, "c": 8.205}, "sites": [["Fe", "4e", 0, 0.25, 0.1391], ["Al", "4e", 0, 0.25, 0.6141]], "relaxed_in": "r²SCAN", "starting_structure": "a calculated one from the Alexandria database"}, "values": {"is_altermagnet": false, "largest_spin_moment_within_a_sphere_μB": 2.38}, "measured": ["Measured on AlFe (Pm-3m): ordered moment 0 μB (for Fe)."], "ground_state": {"method": "r²SCAN", "program": "dft", "energy_above_hull_meV_per_atom": 4, "magnetic_order": "antiferromagnetic"}, "notes_on_the_results": {"notes": ["In the calculated order, spins are parallel out to 2.39 Å, and opposed in half of the Fe–Fe pairs at 3.04 Å and in none at 3.11 Å. The real crystal's pattern can be another.", "It isn't an altermagnet, since a translation takes one spin's atoms to the other's, which makes the two spins' bands the same at every k-point. None of the orders that were searched is one.", "The remaining notes are on the crystal's structure and ground state.", "In its magnetic order, a distortion strains the crystal by up to 1.0%, which is averaged out in the structure that is given."]}}